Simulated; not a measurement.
{"formula": "Na3RaAs2", "space_group": "Immm", "property": "relaxed structure and formation energy", "method": {"name": "r²SCAN+rVV10", "program": "dft", "known_error": "On compounds with a large volume per atom in our tests, it missed measured formation enthalpies by 0.06 eV per atom and volumes by 1.7% on average."}, "notes": ["A learned potential took the relaxation's first steps, and DFT finished it. No distortion of lower symmetry was looked for, except any that an order of spins or orbitals brings, so the crystal may be unstable against one.", "The values with spin–orbit coupling rest on a further run, with no atom moved. All the others leave it out.", "The hull is built from a list of measured and predicted phases of these elements, in the same method. Most of those were relaxed by a learned potential and then loosely by DFT, which in a few left the potential's cell as it was.", "A label such as Na1 counts that element's sites, in the structure's order.", "The formation energy is relative to bcc Na, bcc Ra and grey As.", "Our list of phases has no other structure of this formula, so none was compared.", "Nearly all the compounds of Ra from which the hull is built are copies of like elements' compounds, so a missing competing phase is likelier than usual.", "Radium has no stable isotope, so this crystal is radioactive.", "The gap in r²SCAN+rVV10 is typically 20 to 30% too narrow, by our tests."], "values": {"formation_energy_eV_per_atom": -0.728, "energy_above_hull_meV_per_atom": 40, "cohesive_energy_eV_per_atom": 2.59, "band_gap_eV": 1.11, "gap_is_direct": false, "least_direct_gap_eV": 1.12, "density_g_per_cm3": 4.4, "volume_Å3_per_atom": 27.96, "magnetic_order": "none", "formation_energy_with_spin_orbit_eV_per_atom": -0.73, "band_gap_with_spin_orbit_eV": 1.04, "least_direct_gap_with_spin_orbit_eV": 1.04, "dimensions_of_bonding": 3, "is_polar": false, "nearest_neighbours_Å": {"As–As": 2.5, "Na–Na": 2.88, "Na–As": 2.93, "Ra–As": 3.47}, "neighbours": {"Na1": "5 Na (1 at 2.88 and 4 at 3.45 Å), 4 As (2 at 3.02 and 2 at 3.23 Å) and 2 Ra at 3.73 Å [NaAs₄ tetrahedron, angles 105 to 127°]", "Na2": "4 As (1 at 2.93, 2 at 2.96 and 1 at 3.70 Å), 3 Na (1 at 3.29 and 2 at 3.45 Å) and 1 Ra at 3.52 Å [NaAs₄ tetrahedron, uneven bonds, angles 97 to 115°]", "Ra": "6 As (4 at 3.47 and 2 at 3.60 Å) and 8 Na (2 at 3.52, 2 at 3.73 and 4 at 3.75 Å)", "As1": "1 As at 2.50 Å, 4 Na (2 at 2.93 and 2 at 3.02 Å) and 4 Ra at 3.47 Å", "As2": "8 Na (4 at 2.96, 2 at 3.23 and 2 at 3.70 Å) and 2 Ra at 3.60 Å"}, "lowest_mixture_of_other_formulas": [{"formula": "Na4Ra3As4", "space_group": "Immm", "share_of_atoms": 0.611, "formation_energy_eV_per_atom": -0.914, "structure_is_by_analogy": true}, {"formula": "Na3As", "space_group": "P6_3/mmc", "share_of_atoms": 0.318, "formation_energy_eV_per_atom": -0.544, "structure_is_from": "the Materials Project"}, {"formula": "Na5As4", "space_group": "C2/m", "share_of_atoms": 0.071, "formation_energy_eV_per_atom": -0.518, "structure_is_from": "the Materials Project"}], "energy_above_that_mixture_meV_per_atom": 40}, "structure": {"cell": {"a": 4.839, "b": 8.993, "c": 15.418}, "sites": [["Na", "4g", 0, 0.34, 0], ["Na", "8l", 0, 0.1831, 0.341], ["Ra", "4i", 0, 0, 0.1391], ["As", "4h", 0, 0.3612, 0.5], ["As", "4j", 0.5, 0, 0.3124]], "relaxed_in": "r²SCAN+rVV10", "before_relaxation": {"source": "a guess, made by putting other elements into another crystal's structure, with its cell estimated from like compounds, by learned potentials and a fit to DFT's volumes", "space_group": "Immm", "cell": {"a": 4.863, "b": 9.147, "c": 15.588}, "sites": [["Na", "4g", 0, 0.3389, 0], ["Na", "8l", 0, 0.179, 0.3458], ["Ra", "4i", 0, 0, 0.1425], ["As", "4h", 0, 0.3649, 0.5], ["As", "4j", 0.5, 0, 0.3182]]}}, "notes_on_the_results": {"notes": ["Through its 4 As, Na1 shares edges with 5 Na and 2 Ra, and corners with 10 Na (Na–As–Na 97 to 156°) and 8 Ra. Through its 4 As, Na2 shares edges with 5 Na and 3 Ra, and corners with 14 Na (Na–As–Na 97 to 163°) and 4 Ra. Through its 6 As, Ra shares faces with 3 Ra, edges with 8 Na and 2 Ra, and corners with 16 Na.", "The relaxed crystal is itself among the listed phases, one built by analogy with a form of Na₃BaAs₂.", "No moments survive from a start with parallel spins.", "The band gap is indirect, from a point near k = (0, 0.39, 0) to a point near k = (0, 0.25, 0). At their nearest, the two edges' k-points lie 0.10 Å⁻¹ apart. The least direct gap lies at a point near k = (0, 0.29, 0). Here k is in the reciprocal axes of the conventional cell."]}, "run_times": {"relaxation_and_ground_state": ["The learned potential PET-MAD, first guess at the structure, which DFT may not use (12 atoms): 8 s on 4 vCPUs (Intel Xeon).", "r²SCAN+rVV10 single point, 3 runs (12 atoms): from 40 s (24 k-points) to 2.1 min (45 k-points, spin-polarised) on 4 vCPUs (Intel Xeon), summing to 4.0 min.", "r²SCAN+rVV10 relaxation (12 atoms, 45 k-points, 7 steps): 84 s on 16 vCPUs (Intel Xeon).", "r²SCAN+rVV10 single point with band energies (12 atoms, 45 k-points, bands at 43 k-points): 27 s on 16 vCPUs (Intel Xeon).", "r²SCAN+rVV10 single point with band energies, 2 runs (12 atoms, 45 k-points): 51 s (bands at 19 k-points) and 72 s (bands at 20 k-points) on 4 vCPUs (Intel Xeon).", "r²SCAN+rVV10+SOC single point with band energies (12 atoms, 24 k-points, bands at 11 k-points): 60 s on 16 vCPUs (Intel Xeon).", "Together these used 70 vCPU-minutes."]}}